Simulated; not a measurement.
{"series": "Added F atoms in amorphous In–Ga–Zn oxide (In:Ga:Zn = 2:2:1)", "what_changes": "the site", "about": "These values are gathered from the members' own records, and the series may have further members that aren't given here. A pair of members is compared in the methods that have both. The methods disagree on it if two put it in opposite orders, each by more than any stated margin, and it's otherwise too close to tell if one is within that margin. Signs are counted likewise. A percentage is null where the mean size is within the margin. Agreement between methods doesn't show that they're right.", "quantities": [{"quantity": "the formation energy at charge −1, in eV", "methods_and_checks": ["Plane-wave PAW DFT in our DFT code, in periodic amorphous cells of about 72 metal atoms that a learned potential quenched and r²SCAN relaxed. r²SCAN found the structures, and the hybrids are single points there. DD-PBE0 has 1/ε∞ of exact exchange, and HISS is a double range-separated hybrid. Each site is an O that was chosen at random, apart from its cell's others. \"HSE06, relaxed\" is no single point, but has each structure converged again in HSE06. At each charge DFT relaxed starting structures about the site. Where a first round of those gave a form of the wanted sort, with an even number of electrons, a learned potential proposed more. The lowest form of that sort was taken, which needn't be the lowest in the cell. Where hops were searched, it then settled, step by step, into any lower minimum that it reaches with its charge kept, either over less than 0.2 eV or, if that minimum is no hop away, by a way no higher than its lowest hop. The film wasn't annealed about it. Only the ion F⁻ was searched, between the film's atoms or in the place of an O that it pushes out. The first starts lay within about 3.5 Å of the chosen O, and were followed wherever they relaxed to. A formation energy has the Fermi level at the same method's conduction edge, counts F from ½F₂ at rest, and has Kumagai and Oba's correction for a charge's images. A site that has no such form, as one that traps nothing, has no value. At 30 sites of ten such defects in three compositions, r²SCAN's search was repeated with up to twice the starts and other random shakes. Of their 55 forms, 51 kept their energy within 0.05 eV. The other four differed by 0.3 to 0.5 eV (20 to 35% of r²SCAN's mean gap), two each way, so a search can miss a lower form. In cells four times as large, relaxed again in r²SCAN at the lower cutoff and with no new search, 55 formation energies moved by 0.13 eV, and 39 levels by 0.12 (root mean squares; both about 9% of that gap). Those of charged added O, of two holes and of two trapped electrons moved by up to 0.5. At the same structures, 16 r²SCAN levels differed in VASP by 0.04 eV, and 47 formation energies by 0.08 (root mean squares; 3 and 6% of that gap). No energy or level of this defect in an amorphous film was compared with a measurement, so those and their trends with composition are unchecked. In crystals, the enthalpies of making ZnF₂ and GaF₃ from their metals' oxides and F₂, with O₂ given off, were compared with measured ones, at 298 K and with r²SCAN's harmonic modes. HSE06's were 2.5% off (0.05 eV for each F; a root mean square), within our bar of 0.2 eV, r²SCAN's and DD-PBE0's 3%, and HISS's 6%. HSE06's gap of amorphous InGaZnO₄ is 21% under measured ones, and DD-PBE0's and HISS's are 8 to 9% over."], "members": [{"member": "cell 1, site 134", "note": "Its own metals are In2.", "r²SCAN": -3.25, "HSE06": -3.19, "DD-PBE0": -3.64, "HSE06, relaxed": -3.22}, {"member": "cell 1, site 137", "note": "Its own metals are In2.", "r²SCAN": -3.26, "HSE06": -3.19, "DD-PBE0": -3.64, "HSE06, relaxed": -3.22}, {"member": "cell 2, site 108", "note": "Its own metals are In2. A form of it settled lower while its hops were searched.", "HSE06": -3.31, "DD-PBE0": -3.75, "HSE06, relaxed": -3.33}, {"member": "cell 2, site 91", "note": "Its own metals are In2Zn. A form of it settled lower while its hops were searched.", "r²SCAN": -3.82, "HSE06": -3.85, "DD-PBE0": -4.31, "HSE06, relaxed": -3.89}, {"member": "cell 3, site 73", "note": "Its own metals are Ga2.", "r²SCAN": -2.8, "HSE06": -2.76, "DD-PBE0": -3.22, "HSE06, relaxed": -2.8}, {"member": "cell 3, site 80", "note": "Its own metals are In3. A form of it settled lower while its hops were searched.", "r²SCAN": -3.19, "HSE06": -3.15, "DD-PBE0": -3.63, "HSE06, relaxed": -3.19}, {"member": "cell 4, site 126", "note": "Its own metals are In3.", "r²SCAN": -3.36, "HSE06": -3.39, "DD-PBE0": -3.84, "HSE06, relaxed": -3.44}, {"member": "cell 4, site 80", "note": "Its own metals are In2Zn.", "r²SCAN": -3.92, "HSE06": -3.84, "DD-PBE0": -4.29, "HSE06, relaxed": -3.89}, {"member": "cell 5, site 118", "note": "Its own metals are In2Zn. A form of it settled lower while its hops were searched.", "r²SCAN": -3.23, "HSE06": -3.12, "DD-PBE0": -3.57, "HSE06, relaxed": -3.18}, {"member": "cell 5, site 70", "note": "Its own metals are In3.", "r²SCAN": -3.66, "HSE06": -3.59, "DD-PBE0": -4.05, "HSE06, relaxed": -3.62}, {"member": "cell 6, site 159", "note": "Its own metals are In2Zn.", "r²SCAN": -3.34, "HSE06": -3.31, "DD-PBE0": -3.77, "HSE06, relaxed": -3.36}, {"member": "cell 6, site 84", "note": "Its own metals are InZn.", "r²SCAN": -3.27, "HSE06": -3.33, "DD-PBE0": -3.83, "HSE06, relaxed": -3.35}, {"member": "cell 7, site 144", "note": "Its own metals are In3.", "r²SCAN": -3.1, "HSE06": -2.96, "DD-PBE0": -3.4}, {"member": "cell 7, site 162", "note": "Its own metals are InGa2.", "r²SCAN": -2.86, "HSE06": -2.8, "DD-PBE0": -3.25, "HSE06, relaxed": -2.89}, {"member": "cell 8, site 164", "note": "Its own metals are In2."}, {"member": "cell 8, site 84", "note": "Its own metals are In2Ga.", "r²SCAN": -3.06, "HSE06": -3.02, "DD-PBE0": -3.49, "HSE06, relaxed": -3.04}]}, {"quantity": "the barrier of the lowest hop found at charge −1 (F moves to another place), in eV"}]}